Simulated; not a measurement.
{"formula": "GdInBr6", "space_group": "C2", "property": "effective masses", "method": {"name": "r²SCAN+rVV10 without spin–orbit coupling or phonons, as the bare bands' conductivity masses, averaged over each edge's carriers at 300 K", "program": "The DFT code and BoltzTraP2 26.3.1", "known_error": "We have no test on magnets, whose masses depend strongly on the functional."}, "notes": ["The layers lie in the ab plane.", "A carrier's mass is the harmonic mean over directions.", "The distance to the next band is the least at one k-point, among the states within 0.1 eV of the edge.", "A density-of-states mass is that of one band with both spins which would hold as many carriers.", "Spin–orbit coupling on its heavy atoms can change the masses markedly.", "The moments are held in their order, which a real crystal may have lost at 300 K. Another order, even of nearly the same energy, can halve or double a heavy mass.", "Coordinates of k are in the reciprocal axes of the conventional cell.", "The remaining notes are on the crystal's structure and ground state.", "The gap of a halide in r²SCAN+rVV10 is typically 25 to 35% too narrow, by our tests.", "r²SCAN+rVV10 can choose the wrong magnetic order, or give one to a crystal that really has none."], "caution": "The crystal's structure or ground state is in some doubt; see the notes after the results.", "values": {"electron_mass_mₑ": 1.1, "electron_masses_by_direction_mₑ": {"at 19° from the normal to the bc plane": 0.78, "along b": 0.95, "at 19° from c": 2.3}, "electron_mass_within_layers_mₑ": 1.0, "electron_density_of_states_mass_mₑ": 0.72, "effective_density_of_conduction_states_at_300_K_per_cm3": 1.5e+19, "conduction_bottom_at": "Γ", "distance_to_the_next_conduction_band_of_its_spin_eV": 0.22, "distance_to_the_conduction_bottom_of_the_other_spin_eV": 0.04, "hole_mass_mₑ": 2.1, "hole_masses_by_direction_mₑ": {"at 14° from [101]": 0.93, "at 12° from [10−1]": 3.8, "along b": 9.9}, "hole_mass_within_layers_mₑ": 4.1, "hole_density_of_states_mass_mₑ": 2.4, "effective_density_of_valence_states_at_300_K_per_cm3": 9.2e+19, "valence_top_at": "zone-boundary point k = (0, 1, 0)", "distance_to_the_next_valence_band_of_its_spin_eV": 0.09, "distance_to_the_valence_top_of_the_other_spin_eV": 0.05}, "structure": {"cell": {"a": 6.927, "b": 11.995, "c": 6.739, "beta": 109.8}, "sites": [["Gd", "2a", 0, 0, 0], ["In", "2a", 0, 0.3323, 0], ["Br", "4c", 0.2347, 0.1733, 0.2526], ["Br", "4c", 0.2358, 0.3341, 0.7551], ["Br", "4c", 0.257, 0.9896, 0.7513]], "relaxed_in": "r²SCAN+rVV10", "starting_structure": "a calculated one from the Open Quantum Materials Database"}, "ground_state": {"method": "r²SCAN+rVV10", "program": "dft", "energy_above_hull_meV_per_atom": 28, "magnetic_order": "ferromagnetic", "kind_of_order_is_decided_in_this_method": false}, "notes_on_the_results": {"notes": ["The remaining notes are on the crystal's structure and ground state.", "The magnetic order is undecided, since the lowest states are too close to rank with confidence."]}, "run_times": {"this_property": ["r²SCAN+rVV10 single point with band energies, 5 runs (8 atoms, 192 k-points, spin-polarised): from 16 s (bands at 68 k-points) to 62 s (bands at 320 k-points) on 16 vCPUs, summing to 2.7 min.", "BoltzTraP2, band interpolation and Boltzmann transport (8 atoms, 19 bands, 581 irreducible k-points): 15 s on 4 vCPUs (AMD EPYC).", "Together these used 44 vCPU-minutes."]}}